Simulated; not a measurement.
{"formula": "CaPdAgIn", "space_group": "F-43m", "property": "plasma frequency and Fermi velocity", "method": {"name": "r²SCAN", "program": "The DFT code and BoltzTraP2 26.3.1", "known_error": "In our tests on 28 metals, its plasma frequencies missed the measured ones by 13% in the median and were mostly too high, most of all in the magnets Fe and FeSn, at 1.7 and 2.6 times the measured."}, "notes": ["BoltzTraP2 interpolated the bands from 104 irreducible k-points. The sums over the Fermi surface are at 300 K, without spin–orbit coupling. The plasma frequency is Drude's, unscreened. All electrons are taken to have one mean free path λ, which isn't calculated. Correlations that make electrons heavier are left out."], "values": {"plasma_frequency_eV": 6.73, "rms_fermi_velocity_1e5_m_per_s": 9.35, "resistivity_times_mean_free_path_1e-16_ohm_m2": 10.4}, "structure": {"cell": {"a": 6.86}, "sites": [["Ca", "4a", 0, 0, 0], ["Pd", "4c", 0.25, 0.25, 0.25], ["Ag", "4d", 0.75, 0.75, 0.75], ["In", "4b", 0.5, 0.5, 0.5]], "relaxed_in": "r²SCAN", "starting_structure": "a calculated one from the Alexandria database"}, "ground_state": {"method": "r²SCAN", "program": "dft", "energy_above_hull_meV_per_atom": 89, "magnetic_order": "none"}, "notes_on_the_results": {"notes": ["On their own k-mesh, these sums have 0.40 states per eV and atom at the Fermi level."]}, "run_times": {"this_property": ["r²SCAN single point with band energies, 3 runs (4 atoms, 8×8×8 k-mesh): from 10 s (bands at 45 k-points) to 26 s (bands at 320 k-points) on 4 vCPUs (AMD EPYC), summing to 47 s.", "BoltzTraP2, band interpolation and Boltzmann transport, 2 runs (4 atoms, 4 bands): 8 s (104 irreducible k-points) and 11 s (45 irreducible k-points) on 4 vCPUs (Intel Xeon).", "Together these used 4.4 vCPU-minutes."]}}